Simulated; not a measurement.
{"formula": "La3InSb", "space_group": "Fmmm", "property": "relaxed structure and formation energy", "method": {"name": "r²SCAN+rVV10", "program": "dft", "known_error": "On compounds with a large volume per atom in our tests, it missed measured formation enthalpies by 0.06 eV per atom and volumes by 1.7% on average. Its competing phases and elements may have used any of our builds. Put on one zero, their energies agreed within 0.13 meV per atom in nine of ten, but about one magnetic run in fifty ended in another state."}, "notes": ["The values with spin–orbit coupling rest on a further run, with no atom moved and the spins started along c. All the others leave it out.", "The hull is built from a list of measured and predicted phases of these elements, in the same method. Most of those were relaxed by a learned potential and then loosely by DFT, which in a few left the potential's cell as it was.", "The states at the Fermi level are averaged over about 0.1 eV.", "A label such as La1 counts that element's sites, in the structure's order.", "The formation energy is relative to double hcp La, fcc In and rhombohedral Sb.", "Our list of phases has no other structure of this formula, so none was compared.", "r²SCAN+rVV10 can give a metal moments that are too large, or that the real one lacks, and can choose the wrong order."], "caution": "Some of these results are doubtful; see the notes after them.", "values": {"formation_energy_eV_per_atom": -0.829, "energy_above_hull_meV_per_atom": 91, "cohesive_energy_eV_per_atom": 4.46, "band_gap_eV": 0.0, "states_at_fermi_level_per_eV_per_atom": 0.54, "unenhanced_sommerfeld_coefficient_mJ_per_K2_per_mol_of_atoms": 1.28, "density_g_per_cm3": 6.79, "volume_Å3_per_atom": 31.96, "magnetic_order": "ferromagnetic", "kind_of_order_is_decided_in_this_method": false, "net_moment_μB_per_formula_unit": 1.09, "formation_energy_with_spin_orbit_eV_per_atom": -0.832, "band_gap_with_spin_orbit_eV": 0.0, "states_at_fermi_level_with_spin_orbit_per_eV_per_atom": 0.56, "dimensions_of_bonding": 3, "is_polar": false, "nearest_neighbours_Å": {"In–In": 2.88, "La–La": 3.25, "La–Sb": 3.29}, "neighbours": {"La1": "4 Sb at 3.29 Å, 4 La (2 at 3.47 and 2 at 4.11 Å) and 2 In at 3.50 Å", "La2": "6 La at 3.25 to 4.11 Å, 2 Sb at 3.31 Å and 4 In (2 at 3.42 and 2 at 3.78 Å)", "In": "1 In at 2.88 Å and 10 La (4 at 3.42, 2 at 3.50 and 4 at 3.78 Å)", "Sb": "8 La (4 at 3.29 and 4 at 3.31 Å)"}, "shortest_distances_of_other_pairs_Å": {"Sb–Sb": 3.83}, "lowest_mixture_of_other_formulas": [{"formula": "La2Sb", "space_group": "I4/mmm", "share_of_atoms": 0.6, "formation_energy_eV_per_atom": -1.091, "structure_is_from": "the Materials Project"}, {"formula": "LaIn", "space_group": "I4/mmm", "share_of_atoms": 0.4, "formation_energy_eV_per_atom": -0.664, "structure_is_from": "our own calculations"}], "energy_above_that_mixture_meV_per_atom": 91}, "structure": {"cell": {"a": 7.654, "b": 9.831, "c": 16.99}, "sites": [["La", "8i", 0, 0, 0.1877], ["La", "16m", 0, 0.1855, 0.4044], ["In", "8g", 0.1878, 0, 0], ["Sb", "8f", 0.25, 0.25, 0.25]], "relaxed_in": "r²SCAN+rVV10", "before_relaxation": {"source": "a calculated one from the Alexandria database", "space_group": "C2/m", "cell": {"a": 9.829, "b": 7.698, "c": 9.792, "beta": 119.01}, "sites": [["La", "4i", 0.0665, 0, 0.7991], ["La", "4i", 0.2964, 0, 0.1879], ["La", "4i", 0.3111, 0, 0.6295], ["In", "4g", 0, 0.3102, 0], ["Sb", "4h", 0, 0.2533, 0.5]]}}, "notes_on_the_results": {"notes": ["DFT reaches this structure both by itself and after a learned potential has taken the relaxation's first steps. No distortion of lower symmetry was looked for, except any that an order of spins or orbitals brings, so the crystal may be unstable against one.", "The crystal's relaxation began in space group C2/m with 10 atoms in the primitive cell, and ended within 0.03 Å of the higher symmetry of space group Fmmm.", "The magnetic order is undecided, since the lowest states are too close to rank with confidence."]}, "run_times": {"relaxation_and_ground_state": ["The learned potential PET-MAD, first guess at the structure, which DFT may not use (10 atoms): 12 s on 4 vCPUs (Intel Xeon).", "r²SCAN+rVV10 single point, 2 runs (10 atoms, 36 k-points, spin-polarised): 22 to 25 s each on 4 vCPUs (Intel Xeon).", "r²SCAN+rVV10 single point, 28 runs (light settings): from 7 s (10 atoms, 120 k-points) to 31 s (20 atoms, 64 k-points, spin-polarised) on 16 vCPUs, summing to 7.8 min.", "r²SCAN+rVV10 relaxation, 7 runs: from 16 s (10 atoms, 50 k-points, spin-polarised, 4 steps) to 63 s (20 atoms, 64 k-points, spin-polarised, 6 steps) on 16 vCPUs, summing to 4.0 min.", "r²SCAN+rVV10 single point with band energies (10 atoms, 360 k-points, bands at 218 k-points, spin-polarised): 46 s on 16 vCPUs (AMD EPYC).", "r²SCAN+rVV10 single point with density of states (10 atoms, 63 k-points, 504-point k-mesh for the density of states, spin-polarised): 20 s on 16 vCPUs (AMD EPYC).", "r²SCAN+rVV10+SOC single point with density of states (10 atoms, 63 k-points, 504-point k-mesh for the density of states): 86 s on 16 vCPUs (AMD EPYC).", "Together these used 3.9 vCPU-hours."]}}